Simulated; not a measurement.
{"formula": "V2WCr3", "space_group": "Cmmm", "property": "optical response and colour of a metal", "method": {"name": "r²SCAN", "program": "dft", "known_error": "In our tests on 21 metals, its reflectance near 633 nm missed the measured one by 4 percentage points in the median, but by 19 to 28 in copper, TiN and AuAl₂, and in an earlier test by 38 in VN."}, "notes": ["The spectrum is that of independent particles, without local fields or spin–orbit coupling. The free electrons' damping isn't calculated, but taken as 0.1 eV. The transitions between bands are smeared by 0.1 eV, and their lifetimes, which would smooth peaks and dips, are left out.", "A reflectance is a flat surface's at normal incidence, and the colour is that of its mirror reflection in daylight. They and ε are means over polarisations. The film is free-standing and has that mean ε, and the sunlight is AM1.5G. The sphere is far smaller than the wavelength, and a value for a range is a mean over photon energy.", "These are the figures of the magnetic order that is given, and can change much with that order. The plasma energy and colour can be far off if the moments are false.", "The lowest plasmon is taken as the first energy at which ε₁ rises through zero with an ε₂ under 2, or under 5 if that zero is sharp. The strongest peak of energy loss can lie far higher. Over 8 eV ε₁ often grazes zero, so the plasmon can be many eV wide, and another zero could have counted. Its energy hasn't been tested against measurement.", "The remaining notes are on the crystal's structure and ground state.", "r²SCAN puts the magnetic metals Cr, Fe and Co too low in energy beside many of their compounds, so one that has been made can seem unstable, most of all where that element is among its competing phases.", "r²SCAN can give a metal moments that are too large, or that the real one lacks, and can choose the wrong order."], "structure": {"cell": {"a": 4.205, "b": 12.53, "c": 2.97}, "sites": [["V", "4i", 0, 0.3316, 0], ["W", "2a", 0, 0, 0], ["Cr", "2c", 0.5, 0, 0.5], ["Cr", "4j", 0, 0.1685, 0.5]], "relaxed_in": "r²SCAN", "starting_structure": "a calculated one from the Alexandria database"}, "values": {"unscreened_plasma_energy_of_free_electrons_eV": 5.95, "least_unscreened_plasma_energy_over_polarisations_eV": 5.66, "polarisation_of_plasmon_and_onset": "none, as they are those of the mean ε", "lowest_plasmon_eV": 10.86, "interband_onset_eV": null, "reflectance_percent": {"450 nm": 58, "550 nm": 59, "633 nm": 56, "650 nm": 55}, "permittivity_at_633_nm": {"ε1": 18, "ε2": 31}, "interband_ε2": {"0.5 eV": 22, "0.75 eV": 17, "1 eV": 18, "1.25 eV": 17, "1.5 eV": 17, "2 eV": 31, "3 eV": 30, "5 eV": 13}, "colour_CIELAB": {"L*": 81, "a*": -2, "b*": 0, "C*": 2}, "sunlight_absorbed_by_an_opaque_piece_percent": 41, "daylight_through_a_10_nm_film_percent": 12, "width_of_hyperbolic_range_eV": 0.0, "absorption_of_a_small_sphere_in_water_um2_per_um3": {"400 to 700 nm": 7.2, "700 to 1350 nm": 5.1}, "mean_interband_ε2_from_800_to_2500_nm": 18}, "ground_state": {"method": "r²SCAN", "program": "dft", "energy_above_hull_meV_per_atom": 80, "magnetic_order": "ferrimagnetic"}, "notes_on_the_results": {"notes": ["The free electrons' plasma energy is 5.95 eV (5.9 along a, 5.7 along b and 6.2 along c). The mean ε₁ first rises through zero at 1.20 eV, but with an ε₂ of 20 that is too damped to count as a plasmon. The lowest zero that is sharp, or has little loss, is the plasmon at 10.86 eV.", "Up to 8 eV, the mean ε₂ of the transitions between bands has a local peak of 35 at 2.2 eV. It is already over 1 at 0.3 eV, the lowest energy that is looked at, so no onset is given. A clear window, in which it stays under 1 just above the plasmon, is looked for only where the plasmon lies under 5 eV.", "Between 0.5 and 5 eV, a small sphere of it in water absorbs with its most prominent peak at 1.28 eV, where its cross-section for each volume is 6.7 μm² per μm³ and ε is 3.8 + 17i for the polarisation that absorbs most. By 5 eV that cross-section has risen further, to 29. The sphere's plasmon needs ε₁ near −3.5 and a small ε₂.", "From 3.16 eV to 3.36 eV, ε₁ is negative for one polarisation and positive for another. But to count as hyperbolic it has to be larger in size than ε₂ in both, and no such range is 0.05 eV wide. Within that stretch it comes nearest at 3.27 eV, where ε is 1.1 + 29i along a, 0.59 + 29i along b and −1.2 + 30i along c."]}, "run_times": {"this_property": ["r²SCAN single point with independent-particle optics (6 atoms, 1,056 k-points, 528-point k-mesh for the optics, 99 bands, k·p interpolation between the k-points, spin-polarised): 3.9 min on 4 vCPUs (AMD EPYC)."]}}